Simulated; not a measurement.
{"formula": "Ho2SiO5", "space_group": "P2_1/c", "property": "electric field gradients and quadrupole couplings", "method": {"name": "r²SCAN", "program": "our DFT code", "known_error": "In our tests on 74 crystals, 83 quadrupole couplings of various elements lay typically 10% from the measured ones, and within 25% four times in five, though small ones can be far off."}, "notes": ["The gradients are for atoms at rest. Vzz is the tensor's principal value of largest size. A coupling is the size of eQVzz/h, for the isotope's tabulated quadrupole moment Q (Stone, IAEA, INDC(NDS)-0833, 2021). A site's number counts its element's sites in the structure's order.", "Any hyperfine field from the 4f moments of Ho is left out.", "The remaining notes are on the crystal's structure and ground state.", "A real form can lie above another if it is made at high pressure or temperature. DFT can also misrank two forms, as r²SCAN puts rutile above anatase, and hcp Co above bcc.", "Ho is calculated as trivalent, with its 4f electrons held in the core, so their moment and levels are left out. Its PAW file is pslibrary's, regenerated with an added f projector that was set by agreement with VASP.", "The gap in r²SCAN is usually too narrow, but the 4f levels that are left out, above all Pr's and Tb's, can really lie inside a wide gap, and make the real one narrower still."], "caution": "Some of these results are doubtful; see the notes after them.", "structure": {"cell": {"a": 9.008, "b": 6.806, "c": 6.653, "beta": 105.77}, "sites": [["Ho", "4e", 0.0286, 0.125, 0.232], ["Ho", "4e", 0.3745, 0.139, 0.0573], ["Si", "4e", 0.2993, 0.5893, 0.0259], ["O", "4e", 0.1141, 0.1184, 0.9391], ["O", "4e", 0.1142, 0.6357, 0.9908], ["O", "4e", 0.2916, 0.0716, 0.3372], ["O", "4e", 0.3749, 0.0508, 0.7248], ["O", "4e", 0.3953, 0.7153, 0.5187]], "relaxed_in": "r²SCAN", "starting_structure": "a measured one from the Crystallography Open Database"}, "values": {"sites": {"Ho1": {"Vzz_1e21_V_per_m2": null}, "Ho2": {"Vzz_1e21_V_per_m2": null}, "Si": {"Vzz_1e21_V_per_m2": 2.92, "asymmetry": 0.83}, "O1": {"Vzz_1e21_V_per_m2": 1.08, "asymmetry": 0.81, "Vzz_axis": "at 43° to its shortest bond (to Ho)", "isotope": "17O", "quadrupole_coupling_size_MHz": 0.67, "highest_NQR_line_MHz": 0.183}, "O2": {"Vzz_1e21_V_per_m2": 3.54, "asymmetry": 0.7, "Vzz_axis": "at 13° to its shortest bond (to Si)", "isotope": "17O", "quadrupole_coupling_size_MHz": 2.19, "highest_NQR_line_MHz": 0.61}, "O3": {"Vzz_1e21_V_per_m2": 3.62, "asymmetry": 0.17, "Vzz_axis": "towards a neighbouring Si", "isotope": "17O", "quadrupole_coupling_size_MHz": 2.24, "highest_NQR_line_MHz": 0.668}, "O4": {"Vzz_1e21_V_per_m2": 3.8, "asymmetry": 0.6, "Vzz_axis": "towards a neighbouring Si", "isotope": "17O", "quadrupole_coupling_size_MHz": 2.35, "highest_NQR_line_MHz": 0.664}, "O5": {"Vzz_1e21_V_per_m2": 4.85, "asymmetry": 0.6, "Vzz_axis": "towards a neighbouring Si", "isotope": "17O", "quadrupole_coupling_size_MHz": 3.0, "highest_NQR_line_MHz": 0.85}}}, "ground_state": {"method": "r²SCAN", "program": "our DFT code", "energy_above_hull_meV_per_atom": 11, "magnetic_order_without_4f_moments": "none"}, "notes_on_the_results": {"notes": ["In 10²¹ V/m², Vzz comes out as −23.8 (asymmetry 0.28) at Ho1 and −20.0 (asymmetry 0.46) at Ho2. That isn't given as a value, since the 4f electrons are frozen as a round shell, which leaves out their own gradient.", "By Löwdin's projections, O3's p orbital along the axis of Vzz holds 1.64 electrons, and the two across it 1.73 each on average; O4's p orbital along the axis of Vzz holds 1.63 electrons, and the two across it 1.74 each on average; O5's p orbital along the axis of Vzz holds 1.62 electrons, and the two across it 1.75 each on average. These counts move charge from anions to cations, so they compare only between sites with like neighbours, and to about 0.03 electron. In our tests an imbalance of under 0.2 electron followed the gradient poorly.", "Where the asymmetry is near 1, Vzz's sign and axis say little.", "The remaining notes are on the crystal's structure and ground state.", "The crystal lies 11 meV per atom above another structure of this formula, one built by analogy with a form of Dy₂SiO₅, in space group C2/c."]}, "run_times": {"this_property": ["Our DFT code, r²SCAN single point with electric field gradients (32 atoms, 96 k-points): 13 s on 16 vCPUs (AMD EPYC).", "Our DFT code, r²SCAN single point (32 atoms, 96 k-points): 18 s on 16 vCPUs (AMD EPYC).", "Together these used 8.3 vCPU-minutes."]}}